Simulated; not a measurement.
{"material": "amorphous SiO₂/largely crystalline HfO₂ with an oxide layer of 50% In and 50% La, at 10.9×10¹⁴ cations/cm²", "family": "thinner and thicker dipole layers between amorphous silica and largely crystalline hafnia", "design": {"dopant": "In", "codopant": "La", "share": 50, "cations": 12}, "added_cations_1e14_per_cm2": {"In": 5.44, "La": 5.44}, "method": "Learned potentials made this structure. NEP89 quenched the two films, and PET-MAD relaxed them, and then, with every mass set to 25 u, melted the middle of the stack at 5000 K, held it at 3200 K for 4.5 ps, cooled it to 1400 K in 9 ps and then to 100 K, and relaxed it. r²SCAN at 500 eV (PAW, Γ point, dipole correction) then relaxed it for up to 12 steps, towards 0.12 eV/Å. Atoms tagged 0 stayed where the potentials put them, and those tagged 2 moved as one body. The undoped stacks' and crystalline oxides' values were calculated beforehand in the DFT code, with the same PAW files. A threshold shift is the vacuum step of a blank, which is the same stack with a layer of HfO₂, less this stack's. The blank's layer has as many cations as this one. What HSE06 adds to the blank is taken from a blank with eight. No cell was tested for whether bonds still join the silica to the hafnia.", "check_against_measurements": "At this dose the method failed its check. With La, Al and Y, mean shifts from the blank were 0.37 V off, where predicting no shift gives 0.29, though the three came out in the measured order. From the stack with no layer, which wasn't the check's zero, they were 0.20 V off. The measured values were interpolated or scaled from other doses, and the other elements and quantities are unchecked at this one. No measured shift was compared for In. Measured with La alone, in other stacks: −55 mV for each 10¹⁴/cm² (Suarez-Segovia et al., IEEE Electron Device Letters), and −0.35 V from a cap of unknown dose (Sato et al., VLSI Symposium 2008).", "limits": "There is no silicon channel, gate metal or fixed charge, and the layer was put at the interface by hand. The potentials have no explicit long-range electrostatics. PET-MAD's energies favour large dipoles more than r²SCAN's do, so it probably exaggerates differences between layers. The slab's free faces can set its gap. The melt's height is fixed by an assumed volume for each oxide, which the added thickness mostly repeats.", "note": "This is one small glass. Its step scatters from glass to glass by 0.6 to 1.2 V, depending on the layer, so only the mean of many is a prediction. A state's shares are as the DFT code divides it among the atoms, and another division would give other shares.", "zero_of_the_shifts": "The blank only adds HfO₂ to HfO₂, which should shift nothing, yet its vacuum step lies 0.41 ± 0.05 V from that of the stack with no layer, for an unknown cause. So the zero of these shifts is unsure by about that much, and those from the blank were mostly more negative than the measured ones.", "threshold_shift_of_all_cells_V": {"mean": -0.712, "standard_error": 0.066, "cells": 126, "mean_from_the_stack_with_no_layer": -0.309}, "r2SCAN": {"vacuum_step_hafnia_less_silica_eV": -1.133, "slab_gap_eV": 3.104, "highest_filled_state_shares": {"O": 0.95, "Si": 0.0, "Hf": 0.02, "In": 0.01, "La": 0.01}, "lowest_empty_state_shares": {"O": 0.56, "Si": 0.03, "Hf": 0.02, "In": 0.33, "La": 0.06}, "threshold_shift_V": -0.305, "largest_force_left_eV_per_angstrom": 0.403, "dopants": {"In": {"effective_coordination_number": 4.75, "oxygen_bond_angstrom": 2.123, "share_of_its_oxygens_on_Si": 0.54, "share_of_its_oxygens_on_Hf": 0.33}, "La": {"effective_coordination_number": 6.23, "oxygen_bond_angstrom": 2.489, "share_of_its_oxygens_on_Si": 0.55, "share_of_its_oxygens_on_Hf": 0.36}}, "Si_O_Si_bridges": 39, "oxygens_on_one_Si": 18, "O_O_bonds": 0}, "structure_from_the_learned_potentials": {"cell_angstrom": [10.5, 10.5, 31.0], "elements": "O Si Si O O Si Si O O Si O O O O O O Si Si O O O O O Si O O O O O Si O O Si Si Si O O O O O Si O Si O O Si O Si O O O O O O Si Si Si O Si O Si O O O O O Si Si Si O O O O O Hf O O O O O Hf O Hf O Hf O O O O Hf O O O O O Hf O Hf Hf O Hf O O Hf Hf O O O O Hf O O Hf O O Hf Hf O Hf Hf O Hf Hf O O O Hf O O O O Hf O Hf O O Hf Hf O O O O O O O O O In O O In La O La O O La In O In La In O O O La O O In O O O O La", "tags": "100010010110110111110011000011111010011100101100100110011100101100100111222212212121221211222221122221211212112212211212111111212112211222111111111111111111111111111111111111", "positions_angstrom": [[0.575, 3.634, 10.67], [0.858, 0.258, 6.771], [0.683, 7.931, 6.423], [0.767, 7.976, 8.053], [8.307, 9.602, 13.824], [5.648, 7.048, 6.678], [1.409, 3.101, 6.836], [4.238, 6.609, 15.208], [6.904, 7.275, 5.626], [3.415, 1.192, 11.953], [0.242, 9.918, 12.495], [8.52, 2.298, 8.299], [7.792, 1.687, 14.119], [7.22, 0.132, 11.892], [2.857, 6.079, 8.143], [4.66, 0.44, 11.236], [4.082, 7.742, 16.376], [7.217, 0.28, 13.595], [8.212, 7.411, 11.994], [1.917, 9.086, 10.431], [10.346, 3.455, 6.578], [1.143, 9.414, 5.889], [6.37, 6.161, 19.816], [9.952, 7.933, 16.368], [4.306, 6.373, 6.022], [8.108, 4.556, 7.077], [7.948, 8.412, 7.71], [8.141, 2.042, 5.826], [2.412, 4.463, 16.694], [7.657, 2.603, 9.619], [6.394, 5.606, 11.638], [1.339, 5.35, 13.355], [2.106, 6.336, 12.327], [8.178, 8.204, 6.089], [6.121, 0.252, 10.677], [1.36, 10.481, 8.294], [1.685, 6.778, 5.895], [2.482, 1.833, 10.792], [6.37, 9.453, 9.732], [1.849, 6.268, 10.714], [8.206, 0.493, 6.379], [6.148, 6.028, 7.826], [7.935, 6.032, 11.197], [6.993, 0.261, 7.474], [10.154, 3.074, 13.115], [1.675, 9.303, 12.033], [1.627, 2.932, 8.423], [8.802, 3.104, 6.902], [9.914, 9.363, 9.791], [5.395, 8.51, 7.407], [6.852, 3.969, 9.328], [8.646, 2.607, 10.9], [4.415, 6.604, 10.193], [9.749, 0.4, 6.893], [2.838, 5.842, 6.549], [1.952, 3.13, 9.983], [5.034, 6.547, 11.707], [3.715, 5.822, 12.499], [6.639, 9.308, 8.142], [1.596, 1.596, 6.203], [9.772, 3.541, 11.63], [2.412, 4.269, 6.263], [5.403, 7.846, 12.525], [6.488, 1.549, 9.84], [9.667, 7.594, 5.9], [8.064, 9.692, 5.384], [3.078, 5.812, 9.714], [0.899, 9.18, 9.144], [7.376, 5.182, 8.394], [8.14, 6.077, 9.56], [9.044, 5.0, 11.814], [3.162, 4.217, 10.014], [4.706, 6.437, 23.804], [4.376, 8.186, 25.615], [3.228, 9.937, 25.189], [7.185, 4.687, 25.569], [0.838, 1.118, 21.926], [9.629, 8.19, 25.612], [7.228, 9.94, 23.61], [0.855, 4.74, 21.961], [0.564, 1.187, 24.083], [3.395, 4.617, 21.779], [5.82, 4.686, 24.091], [0.911, 9.965, 19.864], [3.23, 2.936, 25.187], [1.933, 4.692, 25.565], [10.071, 4.836, 18.241], [7.234, 6.431, 23.608], [7.802, 5.126, 14.826], [7.266, 10.089, 21.463], [4.704, 2.937, 23.796], [4.702, 9.94, 23.805], [9.955, 6.44, 23.8], [1.931, 1.187, 25.555], [9.628, 4.692, 25.616], [2.276, 9.909, 21.434], [6.484, 8.169, 21.822], [8.484, 6.437, 25.192], [5.819, 1.189, 24.094], [9.626, 1.183, 25.611], [8.482, 2.938, 25.198], [7.634, 3.38, 17.166], [1.978, 2.941, 23.603], [2.245, 2.944, 21.478], [9.504, 3.0, 17.656], [7.234, 2.938, 23.611], [3.366, 1.197, 21.522], [9.954, 2.941, 23.807], [8.586, 4.58, 21.728], [4.833, 4.631, 20.182], [9.948, 9.937, 23.794], [7.187, 8.187, 25.561], [10.086, 4.688, 20.36], [1.978, 9.934, 23.602], [1.983, 6.437, 23.603], [7.402, 2.877, 21.434], [10.284, 8.168, 20.026], [4.373, 1.192, 25.615], [7.395, 6.289, 21.531], [3.23, 6.436, 25.19], [6.07, 4.692, 21.926], [4.659, 1.2, 19.903], [2.359, 6.405, 21.475], [3.648, 6.237, 19.896], [1.039, 6.32, 19.863], [3.41, 9.98, 19.651], [0.569, 4.691, 24.088], [3.353, 8.198, 21.615], [1.935, 8.189, 25.56], [10.12, 3.097, 15.763], [0.765, 8.163, 21.849], [8.482, 9.936, 25.191], [7.184, 1.191, 25.57], [10.099, 1.143, 20.241], [8.827, 2.967, 19.766], [4.375, 4.683, 25.61], [0.568, 8.191, 24.084], [5.816, 8.188, 24.091], [6.018, 2.844, 19.99], [6.097, 10.236, 19.847], [8.89, 9.572, 20.336], [1.923, 7.878, 12.765], [8.355, 7.69, 16.24], [6.059, 1.213, 21.99], [0.773, 2.936, 20.101], [4.061, 1.228, 17.9], [8.98, 6.644, 20.331], [3.878, 3.212, 17.513], [0.103, 9.33, 15.834], [0.165, 6.496, 15.827], [4.072, 0.765, 14.984], [4.845, 8.161, 19.564], [4.926, 2.845, 15.526], [3.344, 4.483, 14.574], [10.475, 7.92, 17.973], [5.167, 4.701, 18.074], [1.984, 10.138, 17.517], [9.956, 4.824, 14.527], [3.796, 9.302, 15.924], [6.981, 3.226, 15.22], [7.124, 5.787, 17.597], [9.015, 9.229, 11.6], [2.669, 10.42, 12.671], [5.82, 10.343, 14.245], [2.101, 1.096, 15.582], [6.735, 7.757, 14.387], [3.776, 2.152, 13.185], [2.848, 7.571, 17.47], [1.365, 6.031, 17.675], [5.544, 7.644, 17.154], [10.236, 1.197, 18.15], [8.579, 1.224, 21.608], [3.472, 3.09, 19.732], [0.027, 0.924, 14.558]]}, "structure_after_r2SCAN": {"cell_angstrom": [10.5, 10.5, 31.0], "elements": "O Si Si O O Si Si O O Si O O O O O O Si Si O O O O O Si O O O O O Si O O Si Si Si O O O O O Si O Si O O Si O Si O O O O O O Si Si Si O Si O Si O O O O O Si Si Si O O O O O Hf O O O O O Hf O Hf O Hf O O O O Hf O O O O O Hf O Hf Hf O Hf O O Hf Hf O O O O Hf O O Hf O O Hf Hf O Hf Hf O Hf Hf O O O Hf O O O O Hf O Hf O O Hf Hf O O O O O O O O O In O O In La O La O O La In O In La In O O O La O O In O O O O La", "tags": "100010010110110111110011000011111010011100101100100110011100101100100111222212212121221211222221122221211212112212211212111111212112211222111111111111111111111111111111111111", "positions_angstrom": [[0.692, 3.58, 10.651], [0.858, 0.258, 6.771], [0.683, 7.931, 6.423], [0.767, 7.976, 8.053], [8.473, 9.341, 13.708], [5.648, 7.048, 6.678], [1.409, 3.101, 6.836], [4.768, 6.323, 15.046], [6.904, 7.275, 5.626], [3.479, 1.187, 11.919], [0.319, 9.772, 12.445], [8.52, 2.298, 8.299], [8.216, 1.423, 14.114], [7.356, 0.08, 11.883], [2.857, 6.079, 8.143], [4.757, 0.384, 11.339], [4.544, 7.378, 16.261], [7.476, 0.104, 13.584], [8.411, 7.279, 11.953], [1.953, 9.031, 10.388], [10.346, 3.455, 6.578], [1.143, 9.414, 5.889], [6.949, 5.793, 19.61], [10.349, 7.67, 16.206], [4.306, 6.373, 6.022], [8.108, 4.556, 7.077], [7.948, 8.412, 7.71], [8.141, 2.042, 5.826], [2.828, 4.158, 16.46], [7.665, 2.597, 9.623], [6.521, 5.549, 11.627], [1.584, 5.238, 13.274], [2.288, 6.302, 12.3], [8.178, 8.204, 6.089], [6.196, 0.215, 10.727], [1.36, 10.481, 8.294], [1.685, 6.778, 5.895], [2.611, 1.755, 10.669], [6.406, 9.446, 9.732], [1.977, 6.25, 10.7], [8.206, 0.493, 6.379], [6.148, 6.028, 7.826], [8.065, 5.934, 11.151], [6.993, 0.261, 7.474], [10.301, 2.942, 13.03], [1.774, 9.242, 11.99], [1.627, 2.932, 8.423], [8.802, 3.104, 6.902], [9.918, 9.392, 9.755], [5.395, 8.51, 7.407], [6.852, 3.969, 9.328], [8.712, 2.55, 10.857], [4.546, 6.568, 10.118], [9.749, 0.4, 6.893], [2.838, 5.842, 6.549], [2.059, 3.087, 9.952], [5.194, 6.555, 11.622], [3.9, 5.843, 12.429], [6.639, 9.308, 8.142], [1.596, 1.596, 6.203], [9.877, 3.439, 11.57], [2.412, 4.269, 6.263], [5.637, 7.856, 12.39], [6.514, 1.536, 9.898], [9.667, 7.594, 5.9], [8.064, 9.692, 5.384], [3.18, 5.784, 9.688], [0.899, 9.18, 9.144], [7.376, 5.182, 8.394], [8.21, 6.045, 9.518], [9.161, 4.894, 11.737], [3.266, 4.182, 9.97], [5.346, 6.062, 23.575], [5.016, 7.811, 25.386], [3.867, 9.562, 24.96], [7.824, 4.312, 25.34], [1.462, 0.762, 21.689], [10.269, 7.815, 25.383], [7.867, 9.565, 23.38], [1.466, 4.375, 21.726], [1.203, 0.812, 23.854], [3.994, 4.232, 21.537], [6.46, 4.311, 23.862], [1.479, 9.6, 19.669], [3.87, 2.561, 24.958], [2.572, 4.317, 25.336], [10.504, 4.524, 18.059], [7.873, 6.056, 23.378], [8.162, 4.914, 14.776], [7.85, 9.735, 21.244], [5.343, 2.562, 23.567], [5.342, 9.564, 23.576], [10.594, 6.065, 23.57], [2.571, 0.812, 25.326], [10.268, 4.317, 25.386], [2.895, 9.585, 21.189], [7.067, 7.808, 21.593], [9.123, 6.062, 24.963], [6.458, 0.814, 23.865], [10.266, 0.808, 25.382], [9.122, 2.563, 24.968], [8.152, 3.038, 16.983], [2.618, 2.566, 23.374], [2.839, 2.578, 21.231], [9.994, 2.646, 17.495], [7.873, 2.562, 23.382], [3.996, 0.858, 21.239], [10.594, 2.566, 23.578], [9.173, 4.214, 21.529], [5.427, 4.275, 19.949], [10.588, 9.562, 23.565], [7.827, 7.812, 25.332], [10.648, 4.328, 20.17], [2.618, 9.559, 23.373], [2.622, 6.061, 23.374], [7.977, 2.507, 21.22], [10.852, 7.811, 19.857], [5.012, 0.816, 25.386], [7.973, 5.918, 21.317], [3.87, 6.061, 24.961], [6.666, 4.314, 21.702], [5.246, 0.843, 19.556], [2.944, 6.038, 21.242], [4.226, 5.878, 19.692], [1.592, 5.955, 19.635], [3.983, 9.668, 19.353], [1.209, 4.316, 23.859], [3.935, 7.86, 21.364], [2.575, 7.814, 25.33], [10.676, 2.859, 15.632], [1.374, 7.782, 21.637], [9.121, 9.561, 24.962], [7.824, 0.816, 25.341], [10.668, 0.774, 20.032], [9.387, 2.606, 19.579], [5.014, 4.308, 25.381], [1.207, 7.816, 23.855], [6.456, 7.813, 23.862], [6.579, 2.475, 19.776], [6.689, 9.907, 19.614], [9.469, 9.208, 20.144], [2.109, 7.844, 12.742], [8.754, 7.45, 16.114], [6.681, 0.85, 21.78], [1.34, 2.578, 19.857], [4.782, 0.977, 17.509], [9.563, 6.302, 20.17], [4.323, 3.004, 17.3], [0.501, 9.038, 15.621], [0.532, 6.224, 15.694], [4.579, 0.53, 15.354], [5.437, 7.817, 19.407], [5.322, 2.685, 15.31], [3.693, 4.216, 14.293], [10.954, 7.676, 17.786], [5.725, 4.376, 17.859], [2.305, 9.63, 17.308], [10.311, 4.593, 14.447], [4.243, 8.933, 15.869], [7.359, 2.997, 15.093], [7.697, 5.484, 17.374], [9.08, 9.143, 11.553], [2.653, 10.458, 12.625], [6.087, 10.248, 14.255], [2.525, 0.757, 15.588], [7.048, 7.48, 14.248], [3.775, 2.254, 13.039], [3.275, 7.154, 17.28], [1.78, 5.674, 17.455], [5.998, 7.302, 17.041], [10.713, 0.815, 17.939], [9.179, 0.859, 21.398], [4.021, 2.734, 19.445], [0.535, 0.734, 14.448]]}, "run_times": ["melt and quench of 2 cells with the learned potential PET-MAD, 64 runs (174 atoms): 2,218 to 4,965 s each on 4 vCPUs (AMD EPYC, Intel Xeon).", "r²SCAN relaxation, 128 runs (174 atoms): 149 to 1,180 s each on 16 vCPUs (AMD EPYC, Intel Xeon).", "HSE06 single point, 4 runs (174 atoms): 470 to 795 s each on 16 vCPUs (AMD EPYC, Intel Xeon)."]}